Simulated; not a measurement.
{"formula": "BaCaGeSe4", "space_group": "P2_1/m", "property": "effective masses", "method": {"name": "r²SCAN+rVV10 without spin–orbit coupling or phonons, as the bare bands' conductivity masses, averaged over each edge's carriers at 300 K", "program": "The DFT code and BoltzTraP2 26.3.1", "known_error": "In our tests against HSE06 with spin–orbit coupling, r²SCAN's mean masses were 8% off for the electrons of 12 semiconductors and 13% off for the holes of nine, which were mostly too light."}, "notes": ["A carrier's mass is the harmonic mean over directions.", "The distance to the next band is the least at one k-point, among the states within 0.1 eV of the edge.", "Coordinates of k are in the reciprocal axes of the conventional cell.", "The remaining notes are on the crystal's structure and ground state.", "The gap in r²SCAN+rVV10 is typically 20 to 30% too narrow, by our tests."], "structure": {"cell": {"a": 6.888, "b": 7.008, "c": 8.628, "beta": 107.53}, "sites": [["Ba", "2e", 0.2515, 0.25, 0.0622], ["Ca", "2e", 0.2369, 0.25, 0.5585], ["Ge", "2e", 0.7802, 0.25, 0.6819], ["Se", "2e", 0.575, 0.25, 0.4137], ["Se", "2e", 0.5924, 0.25, 0.869], ["Se", "4f", 0.0062, 0.5088, 0.7316]], "relaxed_in": "r²SCAN+rVV10", "starting_structure": "a calculated one from the Alexandria database"}, "values": {"electron_mass_mₑ": 0.8, "electron_masses_by_direction_mₑ": {"along b": 0.47, "at 4° from [101]": 0.8, "at 18° from [10−1]": 2.8}, "electron_density_of_states_mass_mₑ": 0.91, "effective_density_of_conduction_states_at_300_K_per_cm3": 2.2e+19, "conduction_bottom_at": "zone-boundary point k = (0.5, 0, 0)", "distance_to_the_next_conduction_band_eV": 0.11, "hole_mass_mₑ": 0.69, "hole_masses_by_direction_mₑ": {"along b": 0.27, "at 22° from [101]": 2.4, "at 8° from [10−1]": 3.5}, "hole_density_of_states_mass_mₑ": 1.1, "effective_density_of_valence_states_at_300_K_per_cm3": 2.9e+19, "valence_top_at": "Γ", "distance_to_the_next_valence_band_eV": 0.22}, "ground_state": {"method": "r²SCAN+rVV10", "program": "dft", "energy_above_hull_meV_per_atom": 31, "magnetic_order": "none"}, "run_times": {"this_property": ["r²SCAN+rVV10 single point with band energies, 6 runs (14 atoms, 24 k-points): from 14 s (bands at 42 k-points) to 46 s (bands at 320 k-points) on 16 vCPUs (AMD EPYC), summing to 2.6 min.", "BoltzTraP2, band interpolation and Boltzmann transport (14 atoms, 6 bands, 689 irreducible k-points): 18 s on 4 vCPUs (AMD EPYC).", "Together these used 43 vCPU-minutes."]}}